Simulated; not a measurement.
{"formula": "SrPbCdO2Cl2", "space_group": "Cm", "property": "band gap", "method": {"name": "HSE06, without phonons or spin–orbit coupling, but for the values that name the coupling", "program": "dft", "known_error": "In our tests on ten halides of Tl or Pb, HSE06 without spin–orbit coupling missed the measured gap by 0.3 eV on average, either way."}, "notes": ["The change that spin–orbit coupling makes to the gap is from HSE06 made self-consistent with it.", "In our tests on five halides of Tl or Pb, HSE06's gap with the coupling was 0.4 to 1.0 eV narrower than the measured one.", "Coordinates of k are in the reciprocal axes of the conventional cell."], "values": {"band_gap_eV": 3.99, "gap_type": "direct", "valence_top_at": "zone-boundary point k = (1, 0, 0)", "conduction_bottom_at": "zone-boundary point k = (1, 0, 0)", "least_direct_gap_eV": 3.99, "band_gap_with_spin_orbit_eV": 3.78, "gap_type_with_spin_orbit": "indirect", "least_direct_gap_with_spin_orbit_eV": 3.82}, "structure": {"cell": {"a": 12.241, "b": 3.887, "c": 7.506, "beta": 121.97}, "sites": [["Sr", "2a", 0, 0, 0], ["Pb", "2a", 0.3763, 0, 0.5123], ["Cd", "2a", 0.1827, 0, 0.7338], ["O", "2a", 0.3721, 0, 0.8106], ["O", "2a", 0.9943, 0, 0.6638], ["Cl", "2a", 0.6007, 0, 0.3822], ["Cl", "2a", 0.7311, 0, 0.0383]], "relaxed_in": "r²SCAN", "starting_structure": "a calculated one from the Open Quantum Materials Database"}, "ground_state": {"method": "r²SCAN", "program": "dft", "energy_above_hull_meV_per_atom": 15, "band_gap_eV": 3.34, "band_gap_with_spin_orbit_eV": 3.13, "magnetic_order": "none"}, "run_times": {"this_property": ["HSE06 single point with band energies, 2 runs (7 atoms): 9 s (30 k-points, bands at 3 k-points) and 12 s (45 k-points, bands at 6 k-points) on 16 vCPUs (AMD EPYC).", "HSE06+SOC single point with band energies (7 atoms, 30 k-points, bands at 3 k-points): 37 s on 16 vCPUs (AMD EPYC).", "Together these used 15 vCPU-minutes."]}}